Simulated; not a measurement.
{"formula": "TiBe12", "space_group": "I4/mmm", "property": "relaxed structure and ground state", "method": {"name": "RPBE", "program": "dft", "in_general": "The crystal is relaxed with density functional theory in a plane-wave PAW code, using RPBE, a GGA functional, with spin. DFT starts from a learned potential's guess (PET-MAD or PET-OMat) where that lies near the starting structure, and from the starting structure too where the guess goes far. A few collinear magnetic orders are tried wherever a moment survives, and the relaxation keeps the starting symmetry unless such an order lowers it. All this is at 0 K, for perfectly ordered crystals, without zero-point energy, spin–orbit coupling, a Hubbard U or long-range dispersion forces."}, "structure": {"cell": {"a": 7.382, "c": 4.192}, "sites": [["Ti", "2a", 0, 0, 0], ["Be", "8f", 0.25, 0.25, 0.25], ["Be", "8i", 0.3511, 0, 0], ["Be", "8j", 0.2825, 0.5, 0]], "relaxed_in": "RPBE", "starting_structure": "a calculated one from the Materials Project", "before_relaxation": {"space_group": "I4/mmm", "cell": {"a": 7.325, "c": 4.164}, "sites": [["Ti", "2a", 0, 0, 0], ["Be", "8f", 0.25, 0.25, 0.25], ["Be", "8i", 0.3508, 0, 0], ["Be", "8j", 0.2829, 0.5, 0]]}}, "values": {"volume_Å3_per_atom": 8.79, "density_g_per_cm3": 2.27, "formation_energy_eV_per_atom": -0.143, "band_gap_eV": 0.0, "magnetic_order": "none"}, "notes_on_the_results": {"notes": ["Relaxed TiBe₁₂: space group I4/mmm, 13 atoms in the primitive cell, 8.79 Å³ per atom, 2.27 g/cm³", "Neighbours: Ti has 20 Be (4 at 2.59, 8 at 2.64 and 8 at 2.81 Å). Be1 has 10 Be (2 at 2.10, 4 at 2.14 and 4 at 2.25 Å) and 2 Ti at 2.81 Å [icosahedron]. Be2 has 13 Be at 2.20 to 2.61 Å and 1 Ti at 2.59 Å. Be3 has 10 Be at 2.14 to 2.36 Å and 2 Ti at 2.64 Å [distorted icosahedron].", "Formation energy: −0.143 eV per atom, from hcp Ti (space group P6_3/mmc) and hcp Be (space group P6_3/mmc).", "Magnetism: no moments. No lower state came from starting with parallel or opposed spins.", "Band gap (RPBE): none, so it is a metal. The density of states at the Fermi level, averaged over about 0.1 eV, is 0.24 per eV per atom."]}, "run_times": {"this_calculation": ["RPBE single point, 7 runs: from 3 s (13 atoms, 320 k-points, light settings) to 24 s (13 atoms, 768 k-points) on 4 vCPUs, summing to 65 s.", "RPBE single point, 2 runs (26 atoms, spin-polarised, light settings): 4 s (160 k-points) and 13 s (180 k-points) on 16 vCPUs.", "RPBE relaxation (13 atoms, 360 k-points, 6 steps): 33 s on 4 vCPUs (Intel Xeon).", "RPBE relaxation (13 atoms, 768 k-points, 6 steps): 5 s on 16 vCPUs (AMD EPYC).", "RPBE single point with band energies (13 atoms, 384 k-points, bands at 195 k-points): 6 s on 4 vCPUs (AMD EPYC).", "Together these used 13 vCPU-minutes."]}}